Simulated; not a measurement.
{"formula": "MgIr3", "space_group": "Cmmm", "property": "orbital make-up of the electronic states", "method": {"name": "r²SCAN, with Löwdin's projections of the states", "program": "our DFT code", "known_error": "In our tests on 61 crystals, our DFT code and VASP agreed within 0.05 eV on a centre and 1 point on a share nine times in ten, but another choice of orbitals often changes a share by 10 to 60% of itself, and typically moves a centre by 0.1 eV, or by 0.3 for an early metal's d and 0.7 for a metal's p."}, "notes": ["Our DFT code projects the states on free atoms' orbitals, made orthogonal by Löwdin's method, and our own script averages over energy, so counts and shares are approximate.", "A shell's centre is the mean energy of the middle 80% of its filled states, over all its element's atoms, and its marks are the means around their 10% and 90% points. Its count includes its share of the bonds, so a formally empty shell has one too.", "Energies are from the Fermi level, and states are counted down to −12 eV. A shell may have gaps between its marks, so its centre is a mean and needn't be a level. Weight in a distant band can pull a mark far out, and the centre too.", "Densities of states are of both spins, and are converged to about 5%, except beside narrow peaks and in dips. Those at the Fermi level are averaged over about 0.1 eV, so beside a steep edge they take in its tail.", "The rest of the states lies in shells that aren't named, such as most elements' outer s, or in no orbital, as between the atoms. Most metals' empty p shells aren't projected on, so their neighbours' counts and shares take in part of that weight.", "These states are calculated without spin–orbit coupling, which would split Ir 5d."], "caution": "The crystal's structure or ground state is in some doubt; see the notes after the results.", "values": {"filled_shells": {"Ir 5d": {"electrons_per_atom": 8.1, "centre_eV": -3.18, "lower_mark_eV": -5.9, "upper_mark_eV": -0.7}}, "states_at_the_fermi_level_per_eV_per_atom": 0.76, "mean_states_per_eV_per_atom_in_ranges_from_the_fermi_level": {"−1.5 to 0 eV": 1.11, "−0.3 to 0 eV": 0.82, "0 to 0.3 eV": 0.64, "0 to 1.5 eV": 0.58}, "shares_at_the_fermi_level_percent": {"Ir 5d": 87, "the rest": 13}, "states_at_the_fermi_level_per_eV_per_atom_of_its_element": {"Ir 5d": 0.88}}, "structure": {"cell": {"a": 5.465, "b": 7.718, "c": 2.734}, "sites": [["Mg", "2a", 0, 0, 0], ["Ir", "2b", 0.5, 0, 0], ["Ir", "4f", 0.25, 0.25, 0.5]], "relaxed_in": "r²SCAN", "starting_structure": "a calculated one from the Alexandria database"}, "ground_state": {"method": "r²SCAN", "program": "our DFT code", "energy_above_hull_meV_per_atom": 64, "magnetic_order": "none"}, "notes_on_the_results": {"notes": ["Within 1.5 eV of the Fermi level the density of states, per eV and atom and averaged over about 0.1 eV, is highest (1.43) at −0.95 eV. Within 1.5 eV of the Fermi level it is lowest (0.52) at the upper end of that range.", "The remaining notes are on the crystal's structure and ground state.", "The crystal lies 64 meV per atom above another structure of this formula, one built by analogy with a form of MgRh₃, in space group Imm2."]}, "run_times": {"this_property": ["Our DFT code, r²SCAN single point with density of states (4 atoms, 832 k-points, 5,400-point k-mesh for the density of states): 45 s on 4 vCPUs (Intel Xeon)."]}}